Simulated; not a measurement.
{"formula": "BaSn2S5", "space_group": "Pccn", "property": "relaxed structure and ground state", "method": {"name": "BEEF-vdW", "program": "VASP 6.6.1", "in_general": "The crystal is relaxed with density functional theory in VASP, a plane-wave PAW code, using BEEF-vdW, a nonlocal van der Waals functional that was trained on molecules, solids and surfaces, with spin. DFT starts from a learned potential's guess (PET-MAD or PET-OMat) where that lies near the starting structure, and from the starting structure too where the guess goes far. A few collinear magnetic orders are tried wherever a moment survives, and the relaxation keeps the starting symmetry unless such an order lowers it. All this is at 0 K, for perfectly ordered crystals, without zero-point energy, spin–orbit coupling or a Hubbard U. VASP gives the energies, forces and stresses, and our own optimiser moves the atoms and the cell, with the stress corrected for the finite cutoff."}, "structure": {"cell": {"a": 6.779, "b": 10.881, "c": 11.717}, "sites": [["Ba", "4c", 0.25, 0.25, 0.1997], ["Sn", "8e", 0.2467, 0.5591, 0.474], ["S", "4d", 0.25, 0.75, 0.3496], ["S", "8e", 0.0503, 0.5261, 0.648], ["S", "8e", 0.0723, 0.1341, 0.4364]], "relaxed_in": "BEEF-vdW", "starting_structure": "a measured one from the Crystallography Open Database", "before_relaxation": {"space_group": "Pccn", "cell": {"a": 6.674, "b": 10.607, "c": 11.394}, "sites": [["Ba", "4c", 0.25, 0.25, 0.198], ["Sn", "8e", 0.2465, 0.5596, 0.4728], ["S", "4d", 0.25, 0.75, 0.3455], ["S", "8e", 0.0501, 0.5292, 0.6492], ["S", "8e", 0.0702, 0.1349, 0.4349]]}}, "values": {"volume_Å3_per_atom": 27.01, "density_g_per_cm3": 4.11, "formation_energy_eV_per_atom": -0.892, "band_gap_eV": 1.56, "least_direct_gap_eV": 1.63, "magnetic_order": "none"}, "measured": ["Measured at an unlisted temperature: a = 6.674 Å, b = 10.607 Å and c = 11.394 Å (Luo et al., Inorganic Chemistry, 2012; COD 4331672). The relaxed volume is 7.2% larger. In the measured cell, the relaxed fractional coordinates put every atom within 0.05 Å of its measured place."], "notes_on_the_results": {"notes": ["Relaxed BaSn₂S₅: space group Pccn, 32 atoms in the primitive cell, 27.01 Å³ per atom, 4.11 g/cm³", "Neighbours: Ba has 10 S at 3.28 to 3.64 Å. Sn has 5 S at 2.46 to 2.64 Å [SnS₅ trigonal bipyramid]. S1 has 2 Sn at 2.54 Å (110° apart) and 2 Ba at 3.44 Å. S2 has 2 Sn at 2.46 and 2.64 Å (91° apart) and 2 Ba at 3.35 and 3.64 Å. S3 has 2 Sn at 2.47 and 2.58 Å (95° apart) and 2 Ba at 3.28 and 3.54 Å. The shortest Sn–Sn distance is 3.63 Å.", "Formation energy: −0.892 eV per atom, from bcc Ba (space group Im-3m), grey Sn (space group Fd-3m) and orthorhombic S₈ (space group Fddd).", "Magnetism: no moments survive from a start with parallel spins.", "Band gap (BEEF-vdW): 1.56 eV, indirect, from a point near k = (0, 0, 0.33) to Γ. At their nearest, the two edges' k-points lie 0.18 Å⁻¹ apart. The least direct gap is 1.63 eV, at Γ. Here k is in the reciprocal axes of the conventional cell."]}, "run_times": {"this_calculation": ["The learned potential PET-MAD, first guess at the structure, which DFT may not use (32 atoms): 12 s on 4 vCPUs (AMD EPYC).", "VASP, BEEF-vdW single point, 2 runs (32 atoms): 5.0 min (8 k-points, spin-polarised, light settings) and 5.6 min (24 k-points) on 32 vCPUs.", "The learned potential PET-OMat, finite-difference Hessian to precondition DFT's relaxation (32 atoms): 21 s on 4 vCPUs (AMD EPYC).", "VASP, BEEF-vdW relaxation (32 atoms, 8 k-points, 4 steps): 8.6 min on 32 vCPUs (AMD EPYC).", "VASP, BEEF-vdW single point with band energies (32 atoms, 12 k-points, bands at 83 k-points): 24 min on 32 vCPUs (Intel Xeon).", "Together these used 23 vCPU-hours."]}}